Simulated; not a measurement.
{"formula": "La2CoSn4", "space_group": "Amm2", "property": "magnetic ordering temperature, exchange couplings and magnons", "method": {"name": "r²SCAN linear response, with a classical Monte Carlo", "program": "The DFT code and UppASD 6.0.2"}, "notes": ["The spins are turned slightly, with all the electrons free to relax, and the energy is mapped on E = −Σ J e·e over pairs of unit vectors, so a positive J favours parallel spins.", "The model leaves out anisotropy, which can hold a collinear order against a small gain.", "The Curie–Weiss temperature is much rougher than an ordering temperature, and can have the wrong sign where couplings compete.", "A coupling's neighbours are the number of such pairs that an atom of its first site has, on average.", "The values leave out spin–orbit coupling.", "The remaining notes are on the crystal's structure and ground state.", "r²SCAN puts the magnetic metals Cr, Fe and Co too low in energy beside many of their compounds, so one that has been made can seem unstable, most of all where that element is among its competing phases.", "r²SCAN can give a metal moments that are too large, or that the real one lacks, and can choose the wrong order."], "caution": "Some of these results are doubtful; see the notes after them.", "values": {"neel_temperature_K": null, "mean_field_temperature_K": null, "curie_weiss_temperature_K": -67, "model_keeps_the_order": false, "magnon_bandwidth_meV": null, "mean_spins_with_what_they_induce_μB": {"Co": 1.37}, "chief_couplings": [{"pair": "Co–Co", "distance_Å": 4.54, "neighbours": 2, "spins": "parallel", "J_meV": -3.84}, {"pair": "Co–Co", "distance_Å": 4.57, "neighbours": 2, "spins": "opposed", "J_meV": -7.97}, {"pair": "Co–Co", "distance_Å": 6.44, "neighbours": 4, "spins": "opposed", "J_meV": -6.32}, {"pair": "Co–Co", "distance_Å": 9.07, "neighbours": 2, "spins": "parallel", "J_meV": 4.73}, {"pair": "Co–Co", "distance_Å": 9.14, "neighbours": 2, "spins": "parallel", "J_meV": 2.36}, {"pair": "Co–Co", "distance_Å": 9.25, "neighbours": 2, "spins": "parallel", "J_meV": 3.92}, {"pair": "Co–Co", "distance_Å": 9.25, "neighbours": 2, "spins": "opposed", "J_meV": 2.82}, {"pair": "Co–Co", "distance_Å": 10.16, "neighbours": 4, "spins": "opposed", "J_meV": 1.96}]}, "structure": {"cell": {"a": 4.536, "b": 4.572, "c": 17.931}, "sites": [["La", "2a", 0, 0, 0], ["La", "2b", 0.5, 0, 0.211], ["Co", "2a", 0, 0, 0.7958], ["Sn", "2a", 0, 0, 0.3623], ["Sn", "2a", 0, 0, 0.6541], ["Sn", "2b", 0.5, 0, 0.551], ["Sn", "2b", 0.5, 0, 0.8605]], "relaxed_in": "r²SCAN", "starting_structure": "a calculated one from the Materials Project"}, "ground_state": {"method": "r²SCAN", "program": "dft", "energy_above_hull_meV_per_atom": 6, "magnetic_order": "antiferromagnetic"}, "notes_on_the_results": {"notes": ["In this calculation it is a metal.", "All of one atom's couplings add up to: Co +44.0 meV. In such a sum each counts as positive where it favours this order. The model fades them out between 12 and 24 Å, and each sum is of the faded ones, though the chief couplings are given whole. Pairs that the crystal's symmetry relates have different couplings in this order, which no Heisenberg model on a rigid lattice would give. The couplings are therefore averaged, and then add up to: Co +41.2 meV. In the model, parallel spins lie 29 meV per spin above this order, with the structure held.", "Cooled in UppASD, the model ends in another collinear order, 9.6 meV per spin below this order. That gain is 31.7% of the cooled state's energy. In that state the Co–Co pairs at 4.57 Å that are opposed in this order have a mean cosine of +1.00, and the Co–Co pairs at 10.16 Å that are opposed in this order have a mean cosine of +1.00. That is for the averaged couplings. With those that were calculated, a small turn lowers this order's energy markedly, so a canted state or another order may lie lower.", "In a classical Monte Carlo (UppASD) the cooled state orders at 194 K, against 234 K in mean field. Since that state isn't the collinear order that was calculated, neither of its temperatures is given as a value. Couplings from small turns may not hold so far from the calculated order, so they suggest only that turning some spins would lower it.", "The response is on a k-mesh of 252 points, with a smearing of 0.1 eV.", "A metal's distant couplings converge slowly. In our test on 142 metals of up to 16 atoms, by the force theorem, a k-mesh 1.5 times as fine, with the couplings faded out by 36 Å, changed the mean-field temperature by a median 1%. It changed those stiffnesses and magnon speeds that we would give as values by a median 3%, and one in ten by over 14%, and it reversed the order's stability against small turns in 9 of the metals.", "The remaining notes are on the crystal's structure and ground state.", "In its magnetic order, a distortion shifts atoms by up to 0.03 Å, which is averaged out in the structure that is given."]}, "run_times": {"this_property": ["r²SCAN single point (14 atoms, 36 k-points, spin-polarised, light settings): 19 s on 4 vCPUs (AMD EPYC).", "r²SCAN single point with exchange couplings (14 atoms, 252 k-points, spin-polarised): 7.8 min on 60 vCPUs (Intel Xeon).", "UppASD, classical Heisenberg Monte Carlo temperature scan with the model's ground state (2 spins and 310 couplings per cell, supercells of some thousands of spins): 6.2 min on 2 vCPUs (AMD EPYC).", "Together these used 8.0 vCPU-hours."]}}